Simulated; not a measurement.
{"formula": "GaNbO4", "space_group": "C2/m", "property": "point defect", "of": {"defect": "interstitial Nb"}, "method": {"name": "DD-RSH-CAM supercell at one k-point, with the atoms held where r²SCAN left them after a search in PBEsol, and corrected for its size", "program": "VASP 6.6.1, with our DFT code for the band gap and the permittivities, and pydefect 0.10.1 for the correction", "known_error": "This sort of defect wasn't checked systematically, but donors' levels deeper than 0.1 eV were 0.4 eV from measured ones on average, and anion vacancies' 0.2 eV."}, "notes": ["Charges from +5 to −1 were calculated, in a supercell of 72 atoms whose images lie 9.5 Å apart. There, at one mean-value k-point, away from Γ, VASP relaxed 19 defect structures with PBEsol, and then, with r²SCAN, the best at each charge that the defect held. A relaxation stops, often at its first step in the second functional, once it is predicted to gain under 4 meV more in the first or 8 meV in the second, and that gain is counted. One that runs out of steps may have up to 50 meV left. The size correction (after Kumagai and Oba) uses a static permittivity of 11.7 to 18.9 by axis.", "Each charge's spin was chosen in PBEsol, at a k-point that splits degenerate levels, so a higher one may be the true one. Only its likeliest places were calculated, so a lower one may have been missed. Only the nearest neighbours are listed, so longer bonds may be left out.", "The remaining notes are on the crystal's structure and ground state.", "In a wide-gap oxide of Ti, V, Nb, Ta, Mo or W, the gap in r²SCAN is typically 0 to 15% below the measured edge of absorption, by our tests."], "caution": "Some of these results are doubtful; see the notes after them.", "structure": {"cell": {"a": 12.491, "b": 3.795, "c": 6.622, "beta": 107.9}, "sites": [["Ga", "4i", 0.1976, 0, 0.316], ["Nb", "4i", 0.1035, 0, 0.7323], ["O", "4i", 0.0543, 0, 0.3649], ["O", "4i", 0.1379, 0, 0.0162], ["O", "4i", 0.259, 0, 0.6454], ["O", "4i", 0.3621, 0, 0.2979]], "relaxed_in": "r²SCAN", "starting_structure": "a measured one from the Crystallography Open Database"}, "values": {"host_band_gap_eV": 6.5, "stable_charges": null, "transition_levels": [{"charges": "+5/+4", "above_valence_band_eV": 3.02, "below_conduction_band_eV": 3.49}, {"charges": "+4/+3", "above_valence_band_eV": 3.49, "below_conduction_band_eV": 3.01}, {"charges": "+3/+2", "above_valence_band_eV": 4.78, "below_conduction_band_eV": 1.73}, {"charges": "+2/0", "above_valence_band_eV": null, "below_conduction_band_eV": null}]}, "ground_state": {"method": "r²SCAN", "program": "our DFT code", "energy_above_hull_meV_per_atom": 0, "magnetic_order": "none"}, "notes_on_the_results": {"notes": ["VASP then ran DD-RSH-CAM on seven of the defect's structures and on the perfect cell, with the atoms held. Those are the states that were stable in r²SCAN or might become so, and the hybrid hasn't tested any other charge. The valence-band top is the perfect cell's highest level, moved by r²SCAN's step from its k-point to the true top, and the gap of 6.5 eV is DD-RSH-CAM's by our DFT code. DD-RSH-CAM's share of exact exchange falls from 100% at short range to 24% at long range, which is the inverse of the crystal's electronic permittivity, and is half way between at 0.3 Å. Where a band edge is made of d levels whose shell isn't full, DD-RSH-CAM's gap can be far too wide: by 1 to 3 eV in the monoxides from MnO to NiO (Liu et al., 2020, J. Phys.: Condens. Matter 32, 015502). In our tests it is 0.7 eV too wide in TiO₂, whose shell is empty, and in LiCoO₂, whose cobalt has no moment, it is 6.5 eV where HSE06 gives 4.2.", "At a charge of +1 it was run only without spin, between two states that have spin. So a lower state there may have been missed, and the level that skips it isn't settled.", "As the Fermi level rises through the gap, the defect's charge seems to go from +5 to +4, then +3, then +2, then 0. (+5/+4) lies 3.02 eV above the valence-band top and 3.49 eV below the conduction-band bottom. (+4/+3) lies 3.49 eV above the valence-band top and 3.01 eV below the conduction-band bottom. (+3/+2) lies 4.78 eV above the valence-band top and 1.73 eV below the conduction-band bottom. (+2/0) isn't settled, and came out 4.84 eV above the valence-band top and 1.66 eV below the conduction-band bottom. It takes more than one electron at once, but there the charge +1 lies 0.03 eV higher, so near that a negative U isn't shown. No negative state was found to be stable in the gap (though the crossing (0/−1) lies only 0.14 eV inside the conduction band).", "Counting from the valence-band top, the study from r²SCAN's energies, in HSE06's gap of 5.1 eV, has (+5/+4) at 2.45 eV; (+4/+3) at 2.73 eV; (+3/+2) at 3.63 eV; (+2/+1) at 3.91 eV; (+1/0) at 4.06 eV. That puts (+5/+4) 2.67 eV, (+4/+3) 2.40 eV, (+3/+2) 1.49 eV, (+2/+1) 1.21 eV and (+1/0) 1.06 eV below HSE06's conduction-band bottom.", "At a charge of +3, with two unpaired electrons and 84% of the atoms' spin on one Nb, it has 7 O at 2.15 to 2.44 Å. At a charge of +2, with one unpaired electron and 66% of the atoms' spin on one Nb, it has 7 O at 2.18 to 2.55 Å. At a charge of +4, with one unpaired electron and 86% of the atoms' spin on one Nb, it has 7 O at 2.07 to 2.47 Å. At a charge of +5, it has 6 O at 2.00 to 2.13 Å. At a charge of 0, with one unpaired electron and 57% of the atoms' spin on one Nb, it has 4 O at 2.08 to 2.30 Å.", "At a charge of 0, DD-RSH-CAM leaves a force of 1.3 eV/Å, net of any in the perfect cell, on an atom, so that state might gain up to some tenths of an eV by relaxing.", "Where Nb has a partly filled d or f shell, its levels are less sure, since its structures and spins are r²SCAN's, and a hybrid too can misplace such a shell. At a charge of +5 the correction for the cell's size is 3.6 eV. It takes the charge as a point, and hasn't been tested here at so high a charge, so what rests on that state is less sure than usual.", "The remaining notes are on the crystal's structure and ground state.", "The crystal's relaxation began in space group C2 with 12 atoms in the primitive cell, and ended within 0.03 Å of the higher symmetry of space group C2/m."]}, "run_times": {"this_property": ["Our DFT code, r²SCAN DFPT permittivity and Born charges with their ground state (12 atoms, 72 k-points, further k-points of its own for the field's response): 8 s on 16 vCPUs (AMD EPYC).", "Our DFT code, RPA@r²SCAN dielectric matrix at one q-point with its ground state (12 atoms, 4 k-points, 1,340 empty bands, 150 eV screening cutoff): 20 s on 16 vCPUs (AMD EPYC).", "Our DFT code, DD-RSH-CAM single point (12 atoms, 36 k-points): 24 s on 16 vCPUs (AMD EPYC).", "Our DFT code, DD-RSH-CAM's screened stand-in single point with band energies (12 atoms, 36 k-points, bands at 6 k-points): 53 s on 16 vCPUs (AMD EPYC).", "Our DFT code, r²SCAN single point (12 atoms, 72 k-points): 6 s on 4 vCPUs (AMD EPYC).", "Our DFT code, HSE06 single point with band energies (12 atoms, 36 k-points, bands at 6 k-points): 44 s on 16 vCPUs (AMD EPYC).", "Our DFT code, r²SCAN single point with band energies (12 atoms, 135 k-points, bands at 4 k-points): 9 s on 4 vCPUs (AMD EPYC).", "Our DFT code, r²SCAN DFPT Γ-point phonons, permittivity and Born charges with their ground state (12 atoms, 72 k-points, further k-points of its own for the field's response): 23 s on 16 vCPUs (AMD EPYC).", "pydefect, finite-size charge corrections, 27 runs: 2 to 3 s each on 4 vCPUs (AMD EPYC), summing to 68 s.", "Its runs, timed or not, include those on the perfect crystal, and the semilocal search for the defect's structures."]}}